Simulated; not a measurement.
{"formula": "Ca2RhAu", "space_group": "P4/mmm", "property": "optical response and colour of a metal", "method": {"name": "r²SCAN", "program": "dft", "known_error": "In our tests on 21 metals, its reflectance near 633 nm missed the measured one by 4 percentage points in the median, but by 19 to 28 in copper, TiN and AuAl₂, and in an earlier test by 38 in VN."}, "notes": ["The spectrum is that of independent particles, without local fields or spin–orbit coupling. The free electrons' damping isn't calculated, but taken as 0.1 eV. The transitions between bands are smeared by 0.1 eV, and their lifetimes, which would smooth peaks and dips, are left out.", "A reflectance is a flat surface's at normal incidence, and the colour is that of its mirror reflection in daylight. They and ε are means over polarisations. The film is free-standing and has that mean ε, and the sunlight is AM1.5G. The sphere is far smaller than the wavelength, and a value for a range is a mean over photon energy.", "r²SCAN puts the filled d bands of Au too high, so any transitions from them begin too low, in a true metal by some tenths of an eV.", "The lowest plasmon is taken as the first energy at which ε₁ rises through zero with an ε₂ under 2, or under 5 if that zero is sharp. The strongest peak of energy loss can lie far higher. Over 8 eV ε₁ often grazes zero, so the plasmon can be many eV wide, and another zero could have counted. Its energy hasn't been tested against measurement."], "values": {"unscreened_plasma_energy_of_free_electrons_eV": 4.19, "least_unscreened_plasma_energy_over_polarisations_eV": 4.08, "polarisation_of_plasmon_and_onset": "none, as they are those of the mean ε", "lowest_plasmon_eV": 10.96, "interband_onset_eV": null, "reflectance_percent": {"450 nm": 54, "550 nm": 62, "633 nm": 66, "650 nm": 67}, "permittivity_at_633_nm": {"ε1": -9.6, "ε2": 10}, "interband_ε2": {"0.5 eV": 70, "0.75 eV": 83, "1 eV": 45, "1.25 eV": 33, "1.5 eV": 17, "2 eV": 10, "3 eV": 5.3, "5 eV": 5.3}, "plasmonic_quality_−ε1/ε2_at_633_nm": 0.93, "colour_CIELAB": {"L*": 83, "a*": -1, "b*": 7, "C*": 7}, "sunlight_absorbed_by_an_opaque_piece_percent": 32, "daylight_through_a_10_nm_film_percent": 40, "width_of_hyperbolic_range_eV": 0.0, "absorption_of_a_small_sphere_in_water_um2_per_um3": {"400 to 700 nm": 33, "700 to 1350 nm": 4.1}, "mean_interband_ε2_from_800_to_2500_nm": 51}, "structure": {"cell": {"a": 5.008, "c": 3.428}, "sites": [["Ca", "2e", 0, 0.5, 0.5], ["Rh", "1a", 0, 0, 0], ["Au", "1c", 0.5, 0.5, 0]], "relaxed_in": "r²SCAN", "starting_structure": "a calculated one from the Alexandria database"}, "ground_state": {"method": "r²SCAN", "program": "dft", "energy_above_hull_meV_per_atom": 80, "magnetic_order": "none"}, "notes_on_the_results": {"notes": ["The free electrons' plasma energy is 4.19 eV (4.2 across c and 4.1 along c). The mean ε₁ first rises through zero at 0.47 eV, but with an ε₂ of 81 that is too damped to count as a plasmon. The lowest zero that is sharp, or has little loss, is the plasmon at 10.96 eV.", "Up to 8 eV, the mean ε₂ of the transitions between bands has local peaks of 82 at 0.7 eV and 5.5 at 5.8 eV. It is already over 1 at 0.3 eV, the lowest energy that is looked at, so no onset is given. A clear window, in which it stays under 1 just above the plasmon, is looked for only where the plasmon lies under 5 eV.", "At 633 nm, by axis, ε is −12 + 11i across c and −5.1 + 8.5i along c. Depending on the polarisation, it reflects 71% across c and 56% along c, a contrast of 15 points.", "Between 0.5 and 5 eV, a small sphere of it in water absorbs with its most prominent peak at 3.30 eV, where its cross-section for each volume is 72 μm² per μm³ and ε is −2.3 + 3.6i for the polarisation that absorbs most. The sphere's plasmon needs ε₁ near −3.5 and a small ε₂.", "From 4.40 eV to 5.53 eV, ε₁ is negative for one polarisation and positive for another, and that is the widest of several such stretches. But to count as hyperbolic it has to be larger in size than ε₂ in both, and no such range is 0.05 eV wide. Within that stretch it comes nearest at 4.68 eV, where ε is 1.5 + 4.1i across c and −1.9 + 5.2i along c."]}, "run_times": {"this_property": ["r²SCAN single point with independent-particle optics (4 atoms, 648 k-points, 324-point k-mesh for the optics, 71 bands, k·p interpolation between the k-points): 48 s on 4 vCPUs (Intel Xeon)."]}}